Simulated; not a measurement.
{"formula": "YGe2", "space_group": "Cmmm", "property": "electric field gradients and quadrupole couplings", "method": {"name": "r²SCAN", "program": "dft", "known_error": "In our tests on 74 crystals, 83 quadrupole couplings of various elements lay typically 10% from the measured ones, and within 25% four times in five, though small ones can be far off."}, "notes": ["The gradients are for atoms at rest. Vzz is the tensor's principal value of largest size. A coupling is the size of eQVzz/h, for the isotope's tabulated quadrupole moment Q (Stone, IAEA, INDC(NDS)-0833, 2021). A site's number counts its element's sites in the structure's order."], "caution": "Some of these results are doubtful; see the notes after them.", "structure": {"cell": {"a": 4.051, "b": 31.938, "c": 3.961}, "sites": [["Y", "4i", 0, 0.4299, 0], ["Y", "4j", 0, 0.3126, 0.5], ["Ge", "2a", 0, 0, 0], ["Ge", "2c", 0.5, 0, 0.5], ["Ge", "4i", 0, 0.1478, 0], ["Ge", "4i", 0, 0.2271, 0], ["Ge", "4j", 0, 0.0995, 0.5]], "relaxed_in": "r²SCAN", "starting_structure": "a calculated one from the Materials Cloud three-dimensional crystals database, as copied in the data set Massive Atomic Diversity"}, "values": {"sites": {"Y1": {"Vzz_1e21_V_per_m2": 3.12, "asymmetry": 0.94}, "Y2": {"Vzz_1e21_V_per_m2": 4.85, "asymmetry": 0.35}, "Ge1": {"Vzz_1e21_V_per_m2": -17.3, "asymmetry": 0.62, "Vzz_axis": "along b", "isotope": "73Ge", "quadrupole_coupling_size_MHz": 82.1, "highest_NQR_line_MHz": 13.2}, "Ge2": {"Vzz_1e21_V_per_m2": -18.5, "asymmetry": 0.7, "Vzz_axis": "along b", "isotope": "73Ge", "quadrupole_coupling_size_MHz": 87.8, "highest_NQR_line_MHz": 14.0}, "Ge3": {"Vzz_1e21_V_per_m2": 8.49, "asymmetry": 0.88, "Vzz_axis": "along b (towards a neighbouring Ge)", "isotope": "73Ge", "quadrupole_coupling_size_MHz": 40.2, "highest_NQR_line_MHz": 6.26}, "Ge4": {"Vzz_1e21_V_per_m2": -9.38, "asymmetry": 0.72, "Vzz_axis": "along c", "isotope": "73Ge", "quadrupole_coupling_size_MHz": 44.4, "highest_NQR_line_MHz": 7.09}, "Ge5": {"Vzz_1e21_V_per_m2": 11.8, "asymmetry": 1.0, "isotope": "73Ge", "quadrupole_coupling_size_MHz": 55.9, "highest_NQR_line_MHz": 8.52}}}, "ground_state": {"method": "r²SCAN", "program": "dft", "energy_above_hull_meV_per_atom": 75, "magnetic_order": "none"}, "notes_on_the_results": {"notes": ["By Löwdin's projections, Ge1's p orbital along the axis of Vzz holds 1.14 electrons, and the two across it 0.80 each on average; Ge2's p orbital along the axis of Vzz holds 1.15 electrons, and the two across it 0.80 each on average; Ge5's p orbital along the axis of Vzz holds 0.82 electrons, and the two across it 1.01 each on average. These counts move charge from anions to cations, so they compare only between sites with like neighbours, and to about 0.03 electron. They can explain a change of tens of percent in a gradient, but no smaller one.", "At Y1 and Y2, a coarser mesh of k-points may change the gradient by up to a quarter, or by 0.04 × 10²¹ V/m² where it is small.", "Where the asymmetry is near 1, Vzz's sign and axis say little.", "The remaining notes are on the crystal's structure and ground state.", "Another structure of this formula, one built by analogy with a form of TmGe₂, in space group Cmcm, lies 42 meV per atom below the crystal."]}, "run_times": {"this_property": ["r²SCAN single point with electric field gradients (12 atoms, 704 k-points): 26 s on 16 vCPUs (AMD EPYC).", "r²SCAN single point with electric field gradients (12 atoms, 336 k-points): 33 s on 4 vCPUs (Intel Xeon).", "r²SCAN single point (12 atoms, 336 k-points): 64 s on 4 vCPUs (Intel Xeon).", "Together these used 13 vCPU-minutes."]}}